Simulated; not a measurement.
{"formula": "Hf4InSnC2", "space_group": "P-6m2", "property": "optical response and colour of a metal", "method": {"name": "r²SCAN", "program": "dft", "known_error": "In our tests on 21 metals, its reflectance near 633 nm missed the measured one by 4 percentage points in the median, but by 19 to 28 in copper, TiN and AuAl₂, and in an earlier test by 38 in VN."}, "notes": ["The spectrum is that of independent particles, without local fields or spin–orbit coupling. The free electrons' damping isn't calculated, but taken as 0.1 eV. The transitions between bands are smeared by 0.1 eV, and their lifetimes, which would smooth peaks and dips, are left out.", "A reflectance is a flat surface's at normal incidence, and the colour is that of its mirror reflection in daylight. They and ε are means over polarisations. The film is free-standing and has that mean ε, and the sunlight is AM1.5G. The sphere is far smaller than the wavelength, and a value for a range is a mean over photon energy.", "The lowest plasmon is taken as the first energy at which ε₁ rises through zero with an ε₂ under 2, or under 5 if that zero is sharp. The strongest peak of energy loss can lie far higher. Over 8 eV ε₁ often grazes zero, so the plasmon can be many eV wide, and another zero could have counted. Its energy hasn't been tested against measurement."], "structure": {"cell": {"a": 3.325, "c": 14.58}, "sites": [["Hf", "2g", 0, 0, 0.3359], ["Hf", "2h", "1/3", "2/3", 0.1689], ["In", "1a", 0, 0, 0], ["Sn", "1d", "1/3", "2/3", 0.5], ["C", "2i", "2/3", "1/3", 0.252]], "relaxed_in": "r²SCAN", "starting_structure": "a calculated one from the Open Quantum Materials Database"}, "values": {"unscreened_plasma_energy_of_free_electrons_eV": 4.21, "least_unscreened_plasma_energy_over_polarisations_eV": 2.82, "polarisation_of_plasmon_and_onset": "across c", "lowest_plasmon_eV": 15.65, "interband_onset_eV": null, "reflectance_percent": {"450 nm": 47, "550 nm": 47, "633 nm": 51, "650 nm": 52}, "permittivity_at_633_nm": {"ε1": 0.78, "ε2": 16}, "interband_ε2": {"0.5 eV": 31, "0.75 eV": 25, "1 eV": 28, "1.25 eV": 29, "1.5 eV": 23, "2 eV": 15, "3 eV": 13, "5 eV": 9.5}, "colour_CIELAB": {"L*": 75, "a*": 2, "b*": 1, "C*": 2}, "sunlight_absorbed_by_an_opaque_piece_percent": 46, "daylight_through_a_10_nm_film_percent": 29, "width_of_hyperbolic_range_eV": 0.0, "absorption_of_a_small_sphere_in_water_um2_per_um3": {"400 to 700 nm": 15, "700 to 1350 nm": 5.4}, "mean_interband_ε2_from_800_to_2500_nm": 27}, "ground_state": {"method": "r²SCAN", "program": "dft", "energy_above_hull_meV_per_atom": 0, "magnetic_order": "none"}, "notes_on_the_results": {"notes": ["The free electrons' plasma energy is 4.21 eV (4.8 across c and 2.8 along c). The plasmon is given for light polarised across c, where the crystal conducts best. That polarisation's ε₁ first rises through zero at 0.89 eV, but with an ε₂ of 28 that is too damped to count as a plasmon. The lowest zero that is sharp, or has little loss, is the plasmon at 15.65 eV.", "Up to 8 eV, the mean ε₂ of the transitions between bands has a local peak of 32 at 1.1 eV. For light polarised across c, the ε₂ of the transitions between bands is already over 1 at 0.3 eV, the lowest energy that is looked at, so no onset is given. A clear window, in which it stays under 1 just above the plasmon, is looked for only where the plasmon lies under 5 eV.", "At 633 nm, by axis, ε is −3.8 + 17i across c and 10 + 13i along c. Depending on the polarisation, it reflects 56% across c and 41% along c, a contrast of 15 points.", "The absorption of a small sphere of it in water has no strong, clear peak between 0.5 and 5 eV, but rises to 54 μm² per μm³ by 5 eV. The sphere's plasmon needs ε₁ near −3.5 and a small ε₂.", "From 3.83 eV to 4.92 eV, ε₁ is negative for one polarisation and positive for another, and that is the widest of several such stretches. But to count as hyperbolic it has to be larger in size than ε₂ in both, and no such range is 0.05 eV wide. Within that stretch it comes nearest at 4.75 eV, where ε is −1.3 + 9.4i across c and 2.0 + 15i along c."]}, "run_times": {"this_property": ["r²SCAN single point with independent-particle optics (8 atoms, 507 k-points, 133 bands, k·p interpolation between the k-points): 80 s on 4 vCPUs (AMD EPYC)."]}}